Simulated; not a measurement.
{"formula": "K2RhF6", "space_group": "P-3m1", "property": "electronic permittivity and Born charges", "method": {"name": "HSE06 perturbation theory, with the ions held, on the structure from r²SCAN, in its magnetic order", "program": "dft", "known_error": "In our tests of HSE06 on 15 magnetic insulators, beside four in which it gave no value or didn't finish, the electronic permittivity was typically 6% from the measured one, and no crystal's mean error was much over 10%, except in two compounds of Eu, whose values were 20 and 51% too high, but no tested crystal had a moment on a 4d or 5d metal."}, "notes": ["The indices and the reflectance, at normal incidence, hold well below the gap and above the vibrations, and the polarisability is by Clausius and Mossotti's relation. A single permittivity is a mean over directions, and the single index and the reflectance follow from the mean electronic permittivity. The principal indices are listed lowest first, and the birefringence is their spread.", "Tensors have x along a and y in the plane of a and b, and a Born tensor is that of the atom at its site's listed position, with a row for each direction of the field.", "The structure's stability wasn't tested in HSE06.", "The remaining notes are on the crystal's structure and ground state.", "r²SCAN can choose the wrong magnetic order, or give one to a crystal that really has none."], "caution": "Some of these results are doubtful; see the notes after them.", "values": {"electronic_permittivity": 2.35, "refractive_index": 1.53, "principal_refractive_indices": [1.513, 1.543, 1.543], "birefringence": 0.03, "reflectance_below_the_gap": 0.044, "electronic_polarisability_Å3_per_formula_unit": 9.66, "electronic_permittivity_tensor": [[2.38, 0, 0], [0, 2.38, 0], [0, 0, 2.29]], "born_charges_e": [{"site": "K", "mean": 1.27, "tensor": [[1.3, 0, 0], [0, 1.3, 0], [0, 0, 1.21]]}, {"site": "Rh", "mean": 3.25, "tensor": [[3.32, 0, 0], [0, 3.32, 0], [0, 0, 3.13]]}, {"site": "F", "mean": -0.97, "tensor": [[-1.2, 0.38, 0.44], [0.38, -0.77, -0.26], [0.45, -0.26, -0.93]]}]}, "structure": {"cell": {"a": 5.716, "c": 4.61}, "sites": [["K", "2d", "1/3", "2/3", 0.286], ["Rh", "1a", 0, 0, 0], ["F", "6i", 0.1618, 0.8382, 0.7707]], "relaxed_in": "r²SCAN", "starting_structure": "a calculated one from the Materials Project"}, "ground_state": {"method": "r²SCAN", "program": "dft", "energy_above_hull_meV_per_atom": 0, "magnetic_order": "antiferromagnetic"}, "notes_on_the_results": {"notes": ["Where the gap without exact exchange is narrow or closed, as it is here, HSE06's electronic permittivity can be far off.", "The remaining notes are on the crystal's structure and ground state.", "Learned potentials relaxed some other structures of this formula and put them higher, and DFT didn't calculate them, so one may still be lower.", "Without a U, the gap in r²SCAN of a compound with moments on an open d shell can be several times too narrow.", "The ground state leaves out spin–orbit coupling, which is strong on Rh, and can change or remove the moments, and with them the order and any gap."]}, "run_times": {"this_property": ["HSE06 single point (18 atoms, 36 k-points, spin-polarised): 21 s on 16 vCPUs (AMD EPYC).", "HSE06 DFPT permittivity and Born charges with their ground state (18 atoms, 36 k-points, further k-points of its own for the field's response, spin-polarised): 3.0 min on 32 vCPUs (AMD EPYC).", "Together these used 1.7 vCPU-hours."]}}